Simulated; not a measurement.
{"formula": "Cs3AuCl2", "space_group": "Immm", "property": "relaxed structure and formation energy", "method": {"name": "r²SCAN+rVV10", "program": "our DFT code"}, "notes": ["A learned potential took the relaxation's first steps, and DFT finished it. No distortion of lower symmetry was looked for, except any that an order of spins or orbitals brings, so the crystal may be unstable against one.", "The values with spin–orbit coupling rest on a further run, with no atom moved. All the others leave it out. In our tests on six compounds, our DFT code and VASP differed by 0.01 eV per atom on average in the coupling's effect on the formation energy.", "The hull is built from a list of measured and predicted phases of these elements, in the same method. Most of those were relaxed by a learned potential and then loosely by DFT, which in a few left the potential's cell as it was.", "In our tests the cohesive energies of 22 transition metals missed by 0.4 eV per atom on average, and a compound carries its elements' errors in proportion.", "A label such as Cs1 counts that element's sites, in the structure's order.", "The formation energy is relative to bcc Cs, fcc Au and Cl₂ molecules.", "Our list of phases has no other structure of this formula, so none was compared.", "In our tests on compounds of Rh, Ir, Pd, Pt or Au with oxygen or a halogen, the gap in r²SCAN+rVV10 was typically 30 to 50% narrower than HSE06's, which may itself be too wide.", "With spin–orbit coupling a gap in r²SCAN+rVV10 is usually too narrow, so it needn't be nearer the real one than the gap without."], "values": {"formation_energy_eV_per_atom": -1.602, "energy_above_hull_meV_per_atom": 65, "cohesive_energy_eV_per_atom": 3.06, "band_gap_eV": 3.42, "gap_is_direct": true, "least_direct_gap_eV": 3.42, "density_g_per_cm3": 4.32, "volume_Å3_per_atom": 42.71, "magnetic_order": "none", "formation_energy_with_spin_orbit_eV_per_atom": -1.581, "band_gap_with_spin_orbit_eV": 3.31, "least_direct_gap_with_spin_orbit_eV": 3.31, "dimensions_of_bonding": 3, "is_polar": false, "nearest_neighbours_Å": {"Cs–Cl": 3.44, "Cs–Au": 3.49}, "neighbours": {"Cs1": "4 Cl at 3.48 Å and 2 Au at 3.49 Å", "Cs2": "4 Cl (2 at 3.44 and 2 at 3.50 Å) and 2 Au at 3.57 Å [CsCl₄, with angles of 91, 92 and 176°]", "Au": "6 Cs (2 at 3.49 and 4 at 3.57 Å) [octahedron]", "Cl": "6 Cs (2 at 3.44, 2 at 3.48 and 2 at 3.50 Å) [ClCs₆ octahedron]"}, "lowest_mixture_of_other_formulas": [{"formula": "CsCl", "space_group": "Pm-3m", "share_of_atoms": 0.667, "formation_energy_eV_per_atom": -2.341, "structure_is_from": "the Materials Project"}, {"formula": "CsAu", "space_group": "Cmcm", "share_of_atoms": 0.333, "formation_energy_eV_per_atom": -0.321, "structure_is_from": "Alexandria"}], "energy_above_that_mixture_meV_per_atom": 65}, "structure": {"cell": {"a": 4.922, "b": 6.987, "c": 14.907}, "sites": [["Cs", "2a", 0, 0, 0], ["Cs", "4i", 0, 0, 0.3263], ["Au", "2d", 0.5, 0, 0.5], ["Cl", "4j", 0.5, 0, 0.1649]], "relaxed_in": "r²SCAN+rVV10", "before_relaxation": {"source": "a calculated one from the Alexandria database", "space_group": "Immm", "cell": {"a": 5.056, "b": 7.19, "c": 15.313}, "sites": [["Cs", "2a", 0, 0, 0], ["Cs", "4i", 0, 0, 0.3249], ["Au", "2d", 0.5, 0, 0.5], ["Cl", "4j", 0.5, 0, 0.1657]]}}, "notes_on_the_results": {"notes": ["The CsAu in the mixture lies 4 meV per atom below a measured form, which is in space group Pm-3m (COD 1517937).", "The relaxed crystal is itself among the listed phases, one from Alexandria.", "No moments survive from a start with parallel spins.", "The band gap is direct, at the zone-boundary point k = (0.5, 0.5, 0). Here k is in the reciprocal axes of the conventional cell."], "on_the_method": {"known_error": "On compounds with a large volume per atom in our tests, it missed measured formation enthalpies by 0.06 eV per atom and volumes by 1.7% on average. Its competing phases and elements may have used any of our builds. Put on one zero, their energies agreed within 0.13 meV per atom in nine of ten, but about one magnetic run in fifty ended in another state."}}, "run_times": {"relaxation_and_ground_state": ["The learned potential PET-MAD, first guess at the structure, which DFT may not use (6 atoms): 18 s on 4 vCPUs (AMD EPYC).", "Our DFT code, r²SCAN+rVV10 single point, 2 runs (6 atoms): 7 s (24 k-points) and 8 s (48 k-points, spin-polarised) on 4 vCPUs.", "Our DFT code, r²SCAN+rVV10 relaxation (6 atoms, 48 k-points, 5 steps): 10 s on 4 vCPUs (AMD EPYC).", "Our DFT code, r²SCAN+rVV10 relaxation (6 atoms, 144 k-points, 2 steps): 5 s on 16 vCPUs (AMD EPYC).", "Our DFT code, r²SCAN+rVV10 single point with band energies, 2 runs (6 atoms, 48 k-points): 5 s (bands at 10 k-points) and 18 s (bands at 44 k-points) on 4 vCPUs.", "Our DFT code, r²SCAN+rVV10+SOC single point with band energies (6 atoms, 24 k-points, bands at 9 k-points): 8 s on 4 vCPUs (AMD EPYC).", "Our DFT code, r²SCAN+rVV10+SOC single point with band energies (6 atoms, 24 k-points, with a search for the band edges over many further k-points): 5 s on 16 vCPUs (AMD EPYC).", "Together these used 7.6 vCPU-minutes."]}}